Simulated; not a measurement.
{"formula": "C10H18CuN6S2", "space_group": "P-1", "property": "refractive index and optical absorption", "method": {"name": "r²SCAN+rVV10 by independent particles, moved to HSE06's gap, without excitons, local fields, phonons or spin–orbit coupling", "program": "dft", "known_error": "We have no test on magnets, and in our tests on 54 other crystals with direct gaps over 1.2 eV, it missed the refractive index measured below the gap by 3% on average."}, "notes": ["In a magnet one shift for all transitions is crude, and those within an ion's own shell, which colour many such crystals, are missing. Local fields, which are strong in a molecule or a molecular ion, would lower the index most along its bonds, and can halve the birefringence.", "The onsets share the error of HSE06's gap. In our tests on 44 magnetic insulators of 3d metals, HSE06 missed the measured gap, mostly an edge of absorption, by 0.7 eV on average, and was usually too wide.", "Coordinates of k are in the reciprocal axes of the conventional cell.", "The remaining notes are on the crystal's structure and ground state.", "Without a U, the gap in r²SCAN+rVV10 of a compound with moments on an open d shell can be several times too narrow.", "r²SCAN+rVV10 can choose the wrong magnetic order, or give one to a crystal that really has none."], "caution": "The crystal's structure or ground state is in some doubt; see the notes after the results.", "structure": {"cell": {"a": 7.214, "b": 8.339, "c": 11.681, "alpha": 103.61, "beta": 98.27, "gamma": 88.81}, "sites": [["Cu", "2i", 0.2179, 0.4231, 0.1152], ["C", "2i", -0.0034, 0.9971, 0.7307], ["C", "2i", 0.1143, 0.216, 0.6476], ["C", "2i", 0.1332, 0.2583, 0.8602], ["C", "2i", 0.2657, 0.549, 0.5644], ["C", "2i", 0.3071, 0.5938, 0.3688], ["C", "2i", 0.3069, 0.6497, 0.9923], ["C", "2i", 0.318, 0.7355, 0.8956], ["C", "2i", 0.3542, 0.7319, 0.118], ["C", "2i", 0.3966, 0.8113, 0.5446], ["C", "2i", 0.4365, 0.901, 0.1553], ["N", "2i", 0.0838, 0.1581, 0.7517], ["N", "2i", 0.1997, 0.4063, 0.8618], ["N", "2i", 0.2507, 0.4969, 0.9727], ["N", "2i", 0.3183, 0.6448, 0.1916], ["N", "2i", 0.3327, 0.6433, 0.4886], ["N", "2i", 0.3511, 0.7031, 0.3103], ["H", "2i", 0.0153, 0.0336, 0.1851], ["H", "2i", 0.0484, 0.128, 0.5685], ["H", "2i", 0.053, 0.3373, 0.6508], ["H", "2i", 0.0804, 0.9027, 0.6802], ["H", "2i", 0.1435, 0.0033, 0.3201], ["H", "2i", 0.1277, 0.5909, 0.5875], ["H", "2i", 0.255, 0.4195, 0.5185], ["H", "2i", 0.2644, 0.2264, 0.6442], ["H", "2i", 0.2125, 0.683, 0.82], ["H", "2i", 0.295, 0.8673, 0.9263], ["H", "2i", 0.2931, 0.9014, 0.5226], ["H", "2i", 0.3338, 0.992, 0.1338], ["H", "2i", 0.3647, 0.563, 0.646], ["H", "2i", 0.4215, 0.8233, 0.6403], ["H", "2i", 0.4462, 0.0906, 0.8928], ["H", "2i", 0.456, 0.7193, 0.8653], ["H", "2i", 0.4838, 0.9312, 0.2506], ["H", "2i", 0.4732, 0.1621, 0.4851], ["S", "2i", 0.1112, 0.1879, 0.9883], ["S", "2i", 0.2216, 0.3924, 0.3005]], "relaxed_in": "r²SCAN+rVV10", "starting_structure": "a measured one from the Crystallography Open Database"}, "values": {"refractive_index_at_long_wavelengths": 1.97, "electronic_permittivity": 3.89, "refractive_index_at_589_nm": 2.18, "refractive_index_at_589_nm_by_polarisation": {"at 21° from a": 1.66, "at 25° from b": 2.1, "at 30° from c": 2.66}, "birefringence_at_long_wavelengths": 0.623, "birefringence_at_589_nm": 0.995, "abbe_number": null, "onset_of_direct_absorption_at_1_per_μm_eV": 2.31, "onset_above_band_gap_eV": 0.09, "onset_of_direct_absorption_at_10_per_μm_eV": 2.7, "direct_absorption_at_589_nm_per_μm": 0, "efficiency_of_an_ideal_solar_cell_0.5_μm_thick_by_direct_absorption_percent": 14.4}, "ground_state": {"method": "r²SCAN+rVV10", "program": "dft", "energy_above_hull_meV_per_atom": 211, "magnetic_order": "ferromagnetic", "kind_of_order_is_decided_in_this_method": false}, "notes_on_the_results": {"notes": ["Every transition is moved up by 0.96 eV, which makes the least direct gap 2.22 eV, as in HSE06. That is also its band gap.", "The transition across r²SCAN+rVV10's least direct gap, at a point near k = (−0.05, 0.42, 0.17), is weak: its Kane energy 2|p|²/m is 0.02 eV, as a mean over polarisations. The first transition at that point whose mean Kane energy is 1 eV or more lies 0.74 eV higher.", "Some polarisation reaches 1 per μm at 2.24 eV, and each has done so by 2.69 eV. But they don't all reach it at once until 2.95 eV.", "Up to 9 eV, the mean ε₂, smoothed by 0.1 eV, has 6 peaks, of which the lowest in energy and the most prominent are 4.7 at 2.9 eV, 3.6 at 3.6 eV, 3.6 at 4.2 eV and 2.6 at 5.2 eV.", "The mean index rises by 0.3480 from 656 to 486 nm, for an Abbe number of 3.4, which doesn't count, since the crystal absorbs at or near those wavelengths.", "Sunlight (AM1.5G) offers 10.3 mA/cm² above the band gap of 2.22 eV, of which a film 500 nm thick on a mirror, with no reflection at its front, absorbs 8.2. With only the radiative loss of a perfect absorber with that gap, a film's efficiency would be 14.4%.", "The remaining notes are on the crystal's structure and ground state.", "Its volume ends 6% smaller than in the measured structure from which it began. The calculation leaves out thermal and zero-point expansion.", "The magnetic order is undecided, since the lowest states are too close to rank with confidence."]}, "run_times": {"this_property": ["HSE06 single point with band energies (74 atoms, 12 k-points, bands at 6 k-points, spin-polarised): 2.4 min on 32 vCPUs (Intel Xeon).", "r²SCAN+rVV10 single point with independent-particle optics (74 atoms, 72 k-points, 290 bands, k·p interpolation between the k-points, spin-polarised): 4.8 min on 16 vCPUs (Intel Xeon).", "r²SCAN+rVV10 single point with independent-particle optics (74 atoms, 72 k-points, 1 k-point for the optics, 87 empty bands, spin-polarised): 86 s on 16 vCPUs (AMD EPYC).", "Together these used 3.0 vCPU-hours."]}}